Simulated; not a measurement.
{"formula": "Ti3Mo2Si3", "space_group": "Amm2", "property": "magnetic ground state among collinear orders", "method": {"name": "r²SCAN", "program": "dft", "known_error": "On metals with no moment on V to Ni or in an f shell in our tests, it told rightly whether a magnet has a net moment or is an antiferromagnet in 4 of 7, gave moments to 7 of 18 that have no magnetic order, and made weak magnets' moments several times too large. Its competing phases and elements may have used any of our builds. Put on one zero, their energies agreed within 0.13 meV per atom in nine of ten, but about one magnetic run in fifty ended in another state."}, "notes": ["The moments are spins alone, and a site's is that within a sphere whose radius is about 0.4 of its atom's shortest bond.", "A label such as Ti1 counts that element's sites, in the structure's order."], "caution": "Some of these results are doubtful; see the notes after them.", "structure": {"cell": {"a": 5.033, "b": 12.637, "c": 7.417}, "sites": [["Ti", "4d", 0, 0.1147, 0], ["Ti", "8f", 0.2503, 0.1664, 0.3871], ["Mo", "2a", 0, 0, 0.6351], ["Mo", "2b", 0.5, 0, 0.1537], ["Mo", "4e", 0.5, 0.1315, 0.7569], ["Si", "2a", 0, 0, 0.2836], ["Si", "2b", 0.5, 0, 0.501], ["Si", "4d", 0, 0.199, 0.6863], ["Si", "4e", 0.5, 0.1936, 0.0804]], "relaxed_in": "r²SCAN", "starting_structure": "a calculated one from the Materials Project"}, "values": {"magnetic_order": "ferromagnetic", "kind_of_order_is_decided_in_this_method": false, "net_moment_μB_per_formula_unit": 0.38, "magnetisation_T": 0.037, "site_moments_μB": {"Ti1": 0.11, "Mo1": 0.13}, "spin_polarisation_at_fermi_level_percent": -3, "list_of_orders": [{"order": "parallel spins", "energy_meV_per_magnetic_atom": 0}, {"order": "no moments", "energy_meV_per_magnetic_atom": 5.5}]}, "ground_state": {"method": "r²SCAN", "program": "dft", "energy_above_hull_meV_per_atom": 93}, "notes_on_the_results": {"notes": ["By their coarse meshes of k-points, the list's energies can be several meV off.", "The polarisation is averaged over about 0.1 eV, and is negative since it favours the minority spin.", "The magnetic order is undecided, since a rougher run with opposed spins, which are slight within the atomic spheres, ended near or below parallel spins and wasn't followed up. The values are for the lowest of the other states. DFT often gives a metal weak moments that the real one lacks, so this one's may not be real.", "No state is clearly lower than this one, of those found from seven collinear starts. The list's distances and energies, per magnetic atom, are from rougher runs with fewer k-points, on the structure relaxed from parallel spins. With the two compared states relaxed and with the full k-points, the best other state lies 4.6 meV per magnetic atom higher. One rougher run, whose opposed spins are slight within the atomic spheres, ended 0.6 meV per magnetic atom above parallel spins, and isn't counted among the other states. So parallel spins may lead by less or not at all. The atoms that count as magnetic here are 1/3 of the Ti and 1/4 of the Mo."]}}